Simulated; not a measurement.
{"formula": "Ba4NpHf3O12", "space_group": "Im-3m", "property": "effective masses", "method": {"name": "r²SCAN without spin–orbit coupling or phonons, as the bare bands' conductivity masses, averaged over each edge's carriers at 300 K", "program": "The DFT code and BoltzTraP2 26.3.1"}, "notes": ["The distance to the next band is the least at one k-point, among the states within 0.1 eV of the edge.", "The masses are averaged over magnetic domains.", "The moments are held in their order, which a real crystal may have lost at 300 K. Another order, even of nearly the same energy, can halve or double a heavy mass.", "The calculated cell is nearly 8 copies of a smaller one. That folds the bands, so the next band can be the same one, brought from another wavevector.", "In reality an actinide's 5f bands are much changed by spin–orbit coupling and by correlation, which are left out, so the figures for any edge that is made of them are only a rough guide.", "The remaining notes are on the crystal's structure and ground state.", "A partly filled 5f shell has several states in r²SCAN, and a calculation can end in one that is up to 0.1 eV per atom above the lowest, with another gap and another ranking of the magnetic orders.", "The ground state's moments on neptunium are the spins alone, without the orbital moments that spin–orbit coupling brings. The real moments on neptunium, and their order, may be quite different, or they may vanish.", "r²SCAN puts the filled 5f levels of neptunium too high and the empty ones too low, so the real gap may be much wider than r²SCAN's, as it was by 1.5 to 2 eV in our tests of three dioxides.", "r²SCAN can choose the wrong magnetic order, or give one to a crystal that really has none."], "caution": "Some of these results are doubtful; see the notes after them.", "values": {"electron_mass_mₑ": 23, "electron_density_of_states_mass_mₑ": 12, "effective_density_of_conduction_states_at_300_K_per_cm3": 1e+21, "distance_to_the_next_conduction_band_of_its_spin_eV": 0.33, "hole_mass_mₑ": 28, "hole_density_of_states_mass_mₑ": 12, "effective_density_of_valence_states_at_300_K_per_cm3": 1.1e+21, "distance_to_the_next_valence_band_of_its_spin_eV": 0.0}, "structure": {"cell": {"a": 8.484}, "sites": [["Ba", "8c", 0.25, 0.25, 0.25], ["Np", "2a", 0, 0, 0], ["Hf", "6b", 0, 0.5, 0.5], ["O", "12d", 0.25, 0, 0.5], ["O", "12e", 0.2588, 0, 0]], "relaxed_in": "r²SCAN", "starting_structure": "a calculated one from the Alexandria database"}, "ground_state": {"method": "r²SCAN", "program": "dft", "energy_above_hull_meV_per_atom": 32, "magnetic_order": "antiferromagnetic", "kind_of_order_is_decided_in_this_method": false}, "notes_on_the_results": {"notes": ["The gap of these bands, 1.48 eV, is well under HSE06's, 3.62, so their edges may be other states than the real ones, or have other shapes.", "The remaining notes are on the crystal's structure and ground state.", "The magnetic order is undecided, since the states that were compared may fill their orbitals differently.", "Against the structure on which the magnetic orders were first compared, the lowest one's relaxation strains the crystal by up to 1.5%.", "The ground state's band edges weren't searched for again with spin–orbit coupling, so its gap with that may be too wide."], "on_the_method": {"known_error": "We have no test on magnets or on bands as narrow as its electrons' and holes', whose masses depend strongly on the functional, and whose real carriers often hop as small polarons."}}, "run_times": {"this_property": ["r²SCAN single point with band energies, 6 runs (40 atoms, 90 k-points, spin-polarised): from 73 s (bands at 1 k-point) to 15 min (bands at 320 k-points) on 16 vCPUs, summing to 44 min.", "BoltzTraP2, band interpolation and Boltzmann transport (40 atoms, 16 bands, 122 irreducible k-points): 4 s on 4 vCPUs (Intel Xeon).", "Together these used 12 vCPU-hours."]}}